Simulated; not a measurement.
{"formula": "Rb(H2SeO3)(HSeO3)", "space_group": "P2_12_12_1", "property": "the gap in a hybrid made for molecules, with unscreened exchange at long range", "method": {"name": "a long-range corrected hybrid, starting from the crystal as relaxed in r²SCAN", "program": "dft", "settings": {"hybrid": "LC-wPBE"}, "run_in": "LC-ωPBE", "as_run": ["The DFT code calculated the crystal as relaxed in r²SCAN, with no atom moved, in LC-ωPBE, which has no exact exchange at short range and 100% at long range, on PBE."], "in_general": "CAM-B3LYP (Yanai et al., 2004) and LC-ωPBE (Vydrov and Scuseria, 2006) lack a crystal's screening. Spin–orbit coupling and zero-point motion are left out. Allowing for those, in our tests CAM-B3LYP's gaps were 1 to 3 eV too wide in semiconductors and main-group oxides, and LC-ωPBE's 4 to 5, reaching 5 and 7 with partly filled d shells. CAM-B3LYP was within about 1 eV in alkali halides and alkaline-earth fluorides. The DFT code gives the levels and the moments. Our own scripts find the band edges, taking levels between the k-mesh's points from a like hybrid of shorter range."}, "notes": ["The DFT code calculated the crystal as relaxed in r²SCAN, with no atom moved, in LC-ωPBE, which has no exact exchange at short range and 100% at long range, on PBE."], "values": {"band_gap_by_LC-ωPBE_in_eV": 11.16}, "structure": {"cell": {"a": 5.941, "b": 6.268, "c": 17.84}, "sites": [["Rb", "4a", 0.016, 0.0224, 0.3341], ["H", "4a", 0.0269, 0.2485, 0.7174], ["H", "4a", 0.1502, 0.0416, 0.1375], ["H", "4a", 0.2275, 0.7041, 0.5158], ["Se", "4a", 0.0215, 0.9171, 0.9945], ["Se", "4a", 0.0378, 0.4476, 0.8557], ["O", "4a", 0.0276, 0.4461, 0.4129], ["O", "4a", 0.055, 0.72, 0.8311], ["O", "4a", 0.1742, 0.3234, 0.7879], ["O", "4a", 0.2053, 0.5654, 0.5444], ["O", "4a", 0.2389, 0.9025, 0.6773], ["O", "4a", 0.2437, 0.0721, 0.9769]], "relaxed_in": "r²SCAN", "starting_structure": "a measured one from the Crystallography Open Database"}, "notes_on_the_results": {"notes": ["Band gap (LC-ωPBE): 11.16 eV, indirect, from the zone-boundary point k = (0, 0.5, 0) to Γ. The least direct gap is 11.26 eV, at a point near k = (0, 0.44, 0). r²SCAN's own gap is 4.62 eV, and its least direct gap is 4.68 eV. Here k is in the reciprocal axes of the conventional cell."]}, "run_times": {"this_calculation": ["LC-ωPBE single point (48 atoms, 12 k-points): 83 s on 32 vCPUs (AMD EPYC).", "The DFT code, double-range-separated hybrid single point with band energies (48 atoms, 12 k-points, bands at 7 k-points): 8.6 min on 32 vCPUs (AMD EPYC).", "Together these used 5.3 vCPU-hours."]}}